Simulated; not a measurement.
{"formula": "Ca2Ag5", "space_group": "Ibam", "property": "optical response and colour of a metal", "method": {"name": "r²SCAN", "program": "dft", "known_error": "In our tests on 21 metals, its reflectance near 633 nm missed the measured one by 4 percentage points in the median, but by 19 to 28 in copper, TiN and AuAl₂, and in an earlier test by 38 in VN."}, "notes": ["The spectrum is that of independent particles, without local fields or spin–orbit coupling. The free electrons' damping isn't calculated, but taken as 0.1 eV. The transitions between bands are smeared by 0.1 eV, and their lifetimes, which would smooth peaks and dips, are left out.", "A reflectance is a flat surface's at normal incidence, and the colour is that of its mirror reflection in daylight. They and ε are means over polarisations. The film is free-standing and has that mean ε, and the sunlight is AM1.5G. The sphere is far smaller than the wavelength, and a value for a range is a mean over photon energy.", "r²SCAN puts the filled d bands of Ag too high, so any transitions from them begin too low, in a true metal by some tenths of an eV.", "The lowest plasmon is taken as the first energy at which ε₁ rises through zero with an ε₂ under 2, or under 5 if that zero is sharp. The strongest peak of energy loss can lie far higher. Over 8 eV ε₁ often grazes zero, so the plasmon can be many eV wide, and another zero could have counted. Its energy hasn't been tested against measurement."], "structure": {"cell": {"a": 7.71, "b": 12.896, "c": 6.118}, "sites": [["Ca", "8j", 0.1882, 0.396, 0], ["Ag", "4a", 0, 0, 0.25], ["Ag", "8g", 0, 0.2226, 0.25], ["Ag", "8j", 0.228, 0.6397, 0]], "relaxed_in": "r²SCAN", "starting_structure": "a calculated one from the Alexandria database"}, "values": {"unscreened_plasma_energy_of_free_electrons_eV": 4.46, "least_unscreened_plasma_energy_over_polarisations_eV": 4.19, "polarisation_of_plasmon_and_onset": "along a", "lowest_plasmon_eV": 9.09, "interband_onset_eV": null, "reflectance_percent": {"450 nm": 64, "550 nm": 76, "633 nm": 79, "650 nm": 79}, "permittivity_at_633_nm": {"ε1": -13, "ε2": 7.1}, "interband_ε2": {"0.5 eV": 136, "0.75 eV": 57, "1 eV": 37, "1.25 eV": 19, "1.5 eV": 11, "2 eV": 6.5, "3 eV": 3.2, "5 eV": 4.0}, "plasmonic_quality_−ε1/ε2_at_633_nm": 1.9, "colour_CIELAB": {"L*": 90, "a*": -1, "b*": 9, "C*": 9}, "sunlight_absorbed_by_an_opaque_piece_percent": 22, "daylight_through_a_10_nm_film_percent": 48, "width_of_hyperbolic_range_eV": 0.0, "absorption_of_a_small_sphere_in_water_um2_per_um3": {"400 to 700 nm": 43, "700 to 1350 nm": 2.9}, "mean_interband_ε2_from_800_to_2500_nm": 43}, "ground_state": {"method": "r²SCAN", "program": "dft", "energy_above_hull_meV_per_atom": 45, "magnetic_order": "none"}, "notes_on_the_results": {"notes": ["The free electrons' plasma energy is 4.46 eV (4.7 along a, 4.2 along b and 4.4 along c). The plasmon is given for light polarised along a, where the crystal conducts best. That polarisation's ε₁ first rises through zero at 3.91 eV, but with an ε₂ of 3.2 that is too damped to count as a plasmon. With such a loss a zero counts only if its width is under a fifth of its energy, and this one's width is 2.39 eV. The lowest zero that is sharp, or has little loss, is the plasmon at 9.09 eV.", "Up to 8 eV, the mean ε₂ of the transitions between bands has a local peak of 4.2 at 5.4 eV. For light polarised along a, the ε₂ of the transitions between bands is already over 1 at 0.3 eV, the lowest energy that is looked at, so no onset is given. A clear window, in which it stays under 1 just above the plasmon, is looked for only where the plasmon lies under 5 eV.", "At 633 nm, depending on the polarisation, it reflects 80% along a, 77% along b and 79% along c, a contrast of 3 points.", "Between 0.5 and 5 eV, a small sphere of it in water absorbs with its most prominent peak at 3.32 eV, where its cross-section for each volume is 116 μm² per μm³ and ε is −3.2 + 2.2i for the polarisation that absorbs most. The sphere's plasmon needs ε₁ near −3.5 and a small ε₂.", "From 3.85 eV to 4.01 eV, ε₁ is negative for one polarisation and positive for another, and that is the widest of several such stretches. But to count as hyperbolic it has to be larger in size than ε₂ in both, and no such range is 0.05 eV wide. Within that stretch it comes nearest at 3.96 eV, where ε is 0.11 + 3.3i along a, 0.27 + 2.8i along b and −0.20 + 2.1i along c."]}, "run_times": {"this_property": ["r²SCAN single point with independent-particle optics (14 atoms, 240 k-points, 120-point k-mesh for the optics, 223 bands, k·p interpolation between the k-points): 2.5 min on 4 vCPUs (AMD EPYC 9R45)."]}}